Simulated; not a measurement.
{"material": "R-3m Sb(0001) on Fm-3m Ag(111)", "family": "joints between two conductors", "design": {"substrate": "Ag", "film": "Sb", "fit": 1}, "method": "One abrupt interface between two stoichiometric slabs in vacuum, at 0 K, with the film strained to the substrate. Indices are on the axes of each space group's standard setting. Each crystal was relaxed beforehand in r²SCAN+rVV10 in VASP. The learned potential PET-MAD ranked its faces and endings, and with D3 chose the arrangement, and but for magnetic metals and some other magnets set the film's thinning and inner displacements and each slab's far face, which DFT holds as they are. r²SCAN+rVV10 in our DFT code (PAW, 480 eV, dipole correction) relaxed up to 6 Å on each side of the interface, and the same atoms of each slab alone, for up to three pairs of endings. The values are those of the pair with the highest work of separation less the cost of its two cuts, which is the potential's less what the bare slabs gain in DFT.", "check_against_measurements": {"summary": "The works were compared with published values for 30 pairs. The 6 pairs of solid elements, whose values rest on estimated surface energies, were 0.27 J/m² off (root mean square), but the 24 of a metal on a carbide, nitride or boride, mostly measured as liquid drops and then raised by 28% (the median by which the solid metals' calculated surface energies exceed their liquids' measured surface tensions), were 1.3 J/m² too high on average, and their differences hardly beat predicting none (1.15 against 1.26 J/m²). The work functions of 41 faces, nearly all of elements, were 0.31 eV off, and 0.11 eV too low on average. Works between other compounds, and the distance, are unchecked. About a fifth of the library was added after this comparison: most of its magnets, ordered alloys and semimetals, every crystal of over 24 atoms, and those with Pr, Nd or a noble gas.", "properties": {"work of separation": {"bar": "missed, with an error in a change of 1.18 J/m², against a bar of 0.45 and 1.44 for predicting no change", "least_change_taken_as_resolved": "1.45 J/m²"}, "contact potential": {"bar": "missed, with an error in a change of 0.41 eV, against a bar of 0.30 and 0.82 for predicting no change", "least_change_taken_as_resolved": "0.45 eV"}}}, "warnings": ["Nothing tests how far the two crystals would react in time, or whether this interface could be grown. Other faces, endings or oxygen contents can give very different values."], "caution": "Some of these results are doubtful; see the notes after them.", "substrate": {"formula": "Ag", "space_group": "Fm-3m", "lattice_lengths_A": [4.083, 4.083, 4.083], "face": "(111)", "cells_in_the_ending": 1, "outer_planes_before_relaxing": "Ag, Ag at 2.4 Å", "bare_work_function_eV": 4.51}, "film": {"formula": "Sb", "space_group": "R-3m", "lattice_lengths_A": [4.33, 4.33, 11.337], "face": "(0001)", "cells_in_the_ending": 1, "outer_planes_before_relaxing": "Sb, Sb at 1.5 Å", "note": "The lattice lengths are the unstrained crystal's, and the bare levels the strained film's.", "bare_work_function_eV": 4.26}, "fit": "4 cells of Sb(0001) on 9 of Ag(111), with [11-20] along [10-1], in 65.0 Å² and 77 atoms; the film is strained by +0.0% and +0.0% in the plane and +0.0% along its normal", "values": {"work_of_separation_J_per_m2": 1.03, "shortest_distance_across_A": 2.7, "contact_potential_eV": -0.25}, "standard_errors": {}, "definitions": {"work_of_separation_J_per_m2": "The energy to part the interface into two relaxed slabs, with the film still strained.", "shortest_distance_across_A": "The shortest distance between an atom of the substrate and one of the film.", "contact_potential_eV": "The film's work function less the substrate's, on the bare faces that join."}, "search": ["the learned potential PET-MAD, with D3's dispersion, relaxed 32 placings, and has a work of separation of 1.12 J/m² for this one", "Sb ends, before relaxing and in one cell of its face, in Sb, Sb at 1.5 Å"], "other_endings": [], "bonding": "shortest distance across 2.70 Å (Sb–Ag, the film's atom first); contacts within 1.17 times their covalent radii and 0.7 Å of both atoms' shortest: Sb–Ag 10.8 per nm² at 2.70–2.92 Å", "structure": {"cell_A": [[8.661, 0.0, 0.0], [-4.33, 7.5, 0.0], [0.0, 0.0, 38.4]], "symbols": "Ag Ag Ag Ag Ag Ag Ag Ag Ag Ag Ag Ag Ag Ag Ag Ag Ag Ag Ag Ag Ag Ag Ag Ag Ag Ag Ag Ag Ag Ag Ag Ag Ag Ag Ag Ag Ag Ag Ag Ag Ag Ag Ag Ag Ag Sb Sb Sb Sb Sb Sb Sb Sb Sb Sb Sb Sb Sb Sb Sb Sb Sb Sb Sb Sb Sb Sb Sb Sb Sb Sb Sb Sb Sb Sb Sb Sb", "substrate_atoms": 45, "positions_from_the_learned_potential_A": [[0.0, 1.67, 6.86], [4.33, 7.5, 9.21], [1.44, 0.83, 11.56], [-0.0, 1.66, 13.93], [4.33, 7.5, 16.33], [-1.44, 4.17, 6.86], [7.22, 2.5, 9.21], [0.0, 3.33, 11.56], [-1.46, 4.16, 13.9], [-1.44, 2.51, 16.28], [-2.89, 6.67, 6.86], [5.77, 5.0, 9.21], [-1.44, 5.83, 11.56], [-2.9, 6.67, 13.92], [-2.87, 5.0, 16.26], [2.89, 1.67, 6.86], [-1.44, 7.5, 9.21], [4.33, 0.83, 11.56], [2.89, 1.67, 13.92], [-1.44, 7.48, 16.24], [1.44, 4.17, 6.86], [1.44, 2.5, 9.21], [2.89, 3.33, 11.56], [1.45, 4.16, 13.9], [1.43, 2.51, 16.28], [0.0, 6.67, 6.86], [0.0, 5.0, 9.21], [1.44, 5.83, 11.56], [-0.0, 6.68, 13.89], [-0.01, 5.0, 16.16], [5.78, 1.67, 6.86], [1.44, 7.5, 9.21], [7.22, 0.83, 11.56], [5.76, 1.68, 13.92], [1.43, 7.48, 16.25], [4.33, 4.17, 6.86], [4.33, 2.5, 9.21], [5.77, 3.33, 11.56], [4.33, 4.15, 13.92], [4.32, 2.5, 16.36], [2.89, 6.67, 6.86], [2.89, 5.0, 9.21], [4.33, 5.83, 11.56], [2.89, 6.67, 13.92], [2.86, 5.0, 16.27], [6.54, 3.63, 31.54], [6.54, 1.13, 30.04], [0.04, 2.38, 27.72], [4.37, 7.38, 26.23], [6.53, 1.13, 23.97], [0.04, 2.38, 22.45], [6.53, 3.62, 20.34], [6.53, 1.14, 18.73], [2.2, 3.63, 31.54], [2.21, 1.13, 30.04], [4.37, 2.38, 27.72], [0.04, 7.38, 26.23], [2.2, 1.13, 23.97], [4.37, 2.37, 22.47], [2.22, 3.62, 20.33], [2.22, 1.14, 18.73], [4.37, 7.38, 31.54], [4.37, 4.88, 30.04], [-2.12, 6.13, 27.72], [6.53, 3.63, 26.23], [4.37, 4.88, 23.97], [-2.12, 6.12, 22.45], [4.38, 7.37, 20.25], [4.37, 4.85, 18.72], [0.04, 7.38, 31.54], [0.04, 4.88, 30.04], [2.21, 6.13, 27.72], [2.2, 3.63, 26.23], [0.04, 4.88, 23.97], [2.2, 6.12, 22.45], [0.04, 7.39, 20.32], [0.04, 4.87, 18.85]], "relaxed_positions_A": [[0.0, 1.67, 6.86], [4.33, 7.5, 9.21], [1.44, 0.83, 11.56], [0.02, 1.65, 13.9], [4.37, 7.47, 16.28], [-1.44, 4.17, 6.86], [7.22, 2.5, 9.21], [0.0, 3.33, 11.56], [-1.43, 4.14, 13.89], [-1.4, 2.48, 16.25], [-2.89, 6.67, 6.86], [5.77, 5.0, 9.21], [-1.44, 5.83, 11.56], [-2.87, 6.65, 13.9], [-2.84, 4.98, 16.24], [2.89, 1.67, 6.86], [-1.44, 7.5, 9.21], [4.33, 0.83, 11.56], [2.91, 1.66, 13.89], [-1.4, 7.46, 16.23], [1.44, 4.17, 6.86], [1.44, 2.5, 9.21], [2.89, 3.33, 11.56], [1.48, 4.14, 13.89], [1.47, 2.48, 16.25], [0.0, 6.67, 6.86], [0.0, 5.0, 9.21], [1.44, 5.83, 11.56], [0.03, 6.66, 13.89], [0.03, 4.97, 16.18], [5.78, 1.67, 6.86], [1.44, 7.5, 9.21], [7.22, 0.83, 11.56], [5.79, 1.66, 13.89], [1.47, 7.46, 16.23], [4.33, 4.17, 6.86], [4.33, 2.5, 9.21], [5.77, 3.33, 11.56], [4.35, 4.15, 13.89], [4.36, 2.48, 16.26], [2.89, 6.67, 6.86], [2.89, 5.0, 9.21], [4.33, 5.83, 11.56], [2.92, 6.65, 13.9], [2.91, 4.98, 16.24], [6.56, 3.62, 31.64], [6.57, 1.12, 30.14], [0.07, 2.37, 27.82], [4.4, 7.37, 26.33], [6.56, 1.12, 24.06], [0.05, 2.39, 22.52], [6.53, 3.62, 20.35], [6.53, 1.14, 18.74], [2.23, 3.62, 31.64], [2.23, 1.12, 30.14], [4.4, 2.37, 27.82], [0.07, 7.37, 26.33], [2.23, 1.12, 24.06], [4.38, 2.38, 22.56], [2.23, 3.62, 20.34], [2.18, 1.14, 18.74], [4.4, 7.37, 31.64], [4.4, 4.87, 30.14], [-2.09, 6.12, 27.82], [6.56, 3.62, 26.33], [4.4, 4.87, 24.06], [-2.12, 6.13, 22.52], [4.37, 7.38, 20.29], [4.36, 4.9, 18.74], [0.07, 7.37, 31.64], [0.07, 4.87, 30.14], [2.24, 6.12, 27.82], [2.23, 3.62, 26.33], [0.07, 4.87, 24.06], [2.21, 6.12, 22.52], [0.05, 7.4, 20.35], [0.03, 4.89, 18.88]], "largest_force_eV_per_A": 0.01}, "notes_on_the_results": {"warnings": ["Sb has few states at its Fermi level, which its faces, strain or doping can therefore move, and it's calculated without spin–orbit coupling."]}, "run_times": ["structure search with the learned potential PET-MAD and D3 (77 atoms): 76 s on 16 vCPUs (Intel Xeon).", "r²SCAN+rVV10 relaxation of a slab in our DFT code, 3 runs (32 to 77 atoms): 20 to 91 s each on 16 vCPUs (AMD EPYC).", "r²SCAN+rVV10 single point of a slab in our DFT code (77 atoms): 212 s on 60 vCPUs (Intel Xeon).", "r²SCAN+rVV10 single point of a slab in our DFT code, 2 runs (32 to 45 atoms): 90 to 162 s each on 16 vCPUs (AMD EPYC)."]}